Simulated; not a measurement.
{"formula": "Sr2RhAu", "space_group": "Amm2", "property": "Mössbauer parameters", "of": {"nucleus": "197Au"}, "method": {"name": "r²SCAN", "program": "dft", "known_error": "Those of linear gold(I) were 11 to 38% too small, and those of square-planar gold(III) up to 1.9 mm/s off, most of all where the measured one is near zero."}, "notes": ["Spin–orbit coupling is left out, which can move the gradients at and beside Au. In our tests it moved some heavy elements' by next to nothing, and Bi's in Bi₂Se₃ by over half.", "The line was fitted to shifts from −1.47 to +2.45 mm/s, so one outside that range may be further off."], "structure": {"cell": {"a": 4.499, "b": 4.349, "c": 11.25}, "sites": [["Sr", "2a", 0, 0, 0], ["Sr", "2b", 0.5, 0, 0.2822], ["Rh", "2a", 0, 0, 0.708], ["Au", "2b", 0.5, 0, 0.5741]], "relaxed_in": "r²SCAN", "starting_structure": "a calculated one from the Alexandria database"}, "values": {"sites": {"Au": {"isomer_shift_mm_per_s": null, "quadrupole_splitting_mm_per_s": 2.96, "Vzz_1e21_V_per_m2": 25.5, "asymmetry": 0.78, "Vzz_axis": "along b"}}}, "ground_state": {"method": "r²SCAN", "program": "dft", "energy_above_hull_meV_per_atom": 45, "magnetic_order": "none"}, "notes_on_the_results": {"notes": ["The parameters are for atoms at rest. Velocities are for the γ ray of 77.3 keV. The splitting has the sign of eQVzz, for the ground level's tabulated quadrupole moment Q of +547 mb (Stone, IAEA, INDC(NDS)-0833, 2021).", "At Au the isomer shift comes out as +6.75 mm/s.", "By Löwdin's projections in the DFT code, Au's d orbitals hold 9.67 electrons, and dxy + dx²−y² − (dxz + dyz)/2 − dz² is −0.02, with z along the axis of Vzz. These counts move charge from anions to cations, so they compare only between sites with like neighbours, and to about 0.03 electron. A positive imbalance makes Vzz more positive, but uneven p orbitals, which aren't counted, often outweigh it.", "The isomer shift is against a source in Pt, from the density at the nucleus by a straight line that is fitted to the measured shifts of 12 sites. It misses those by nearly a fifth of their range, so the shift isn't given as a value."]}, "run_times": {"this_property": ["r²SCAN single point with electric field gradients (4 atoms, 9,600 k-points): 1.9 min on 4 vCPUs (Intel Xeon).", "r²SCAN single point with electric field gradients on a coarser k-mesh as a check (4 atoms, 3,600 k-points): 2.2 min on 4 vCPUs (Intel Xeon).", "r²SCAN single point (4 atoms, 1,944 k-points): 78 s on 4 vCPUs (Intel Xeon).", "Together these used 22 vCPU-minutes."]}}